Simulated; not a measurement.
{"series": "Core levels of bare TiO₂ and SrTiO₃", "what_changes": "the form and face", "about": "These values are gathered from the members' own records, and the series may have further members that aren't given here. A pair of members is compared in the methods that have both. The methods disagree on it if two put it in opposite orders, each by more than any stated margin, and it's otherwise too close to tell if one is within that margin. Signs are counted likewise. A percentage is null where the mean size is within the margin. Agreement between methods doesn't show that they're right.", "quantities": [{"quantity": "shift from the substrate's own line, of a top atom of the substrate's anion, in eV", "methods_and_checks": ["Plane-wave PAW DFT in VASP 6.6.1, as the difference of total energies with and without a core hole, corrected on a surface for the hole's periodic images. Each functional takes the same structure, which r²SCAN+rVV10 in our DFT code relaxed, mostly from a learned potential's proposal. Each element's binding energies are tied to one measured line, so the functionals' agreement on their size shows little, and it's their changes between members that test them. The runs have a frozen core, and on our test molecules r²SCAN's 2p shifts of Al, Si, P and S were on average 6 to 7% larger than all-electron PySCF's, by up to 0.6 eV, and some metals' were off by as large a share or more. A small shift whose initial- and final-state parts nearly cancel can be off by a larger one. A member with unlike atoms of an element gives the sort that its note names. Unless the quantity names an element, that atom can be of another element from one member to the next, as the one that binds comes first. Outside metals each face has its own zero, its vacuum level, so a change of binding energy between faces includes that of their potentials, and spectra wouldn't show it as it stands. Members can differ in their site and coverage, and their own records have the known errors."], "members": [{"member": "bare rutile TiO₂(110)", "note": "1s of O bonded to 2 Ti", "r²SCAN": -0.72, "HSE06": -0.77, "PBEsol": -0.65}, {"member": "bare anatase TiO₂(101)", "note": "1s of O bonded to 2 Ti", "r²SCAN": 0.0, "HSE06": -0.01, "PBEsol": 0.01}, {"member": "bare anatase TiO₂(001)", "note": "1s of O bonded to 2 Ti; its own record has a doubt", "r²SCAN": -0.62, "HSE06": -0.65, "PBEsol": -0.59}, {"member": "bare tetragonal SrTiO₃(001), TiO₂-ended", "note": "1s of O bonded to 2 Ti and 2 Sr; its sort is unchecked against measurements", "r²SCAN": -0.31, "HSE06": -0.29, "PBEsol": -0.29}, {"member": "bare tetragonal SrTiO₃(001), SrO-ended", "note": "1s of O bonded to Ti and 4 Sr; its sort is unchecked against measurements", "r²SCAN": 0.15, "HSE06": 0.14, "PBEsol": 0.13}], "agreement": {"margin": 0.1, "all methods": {"on_each_member's_sign": {"agree": 4, "disagree": 0, "too_close_to_tell": 1}, "on_each_pair's_order": {"agree": 9, "disagree": 0, "too_close_to_tell": 1}}, "HSE06 against r²SCAN": {"on_each_member's_sign": {"agree": 4, "disagree": 0, "too_close_to_tell": 1}, "on_each_pair's_order": {"agree": 9, "disagree": 0, "too_close_to_tell": 1}, "mean_difference": -0.016, "mean_absolute_difference_as_percent_of_the_mean_size": 6.7, "mean_absolute_difference_in_changes_between_members_as_percent_of_their_mean_size": 6.8}, "PBEsol against r²SCAN": {"on_each_member's_sign": {"agree": 4, "disagree": 0, "too_close_to_tell": 1}, "on_each_pair's_order": {"agree": 9, "disagree": 0, "too_close_to_tell": 1}, "mean_difference": 0.022, "mean_absolute_difference_as_percent_of_the_mean_size": 8.3, "mean_absolute_difference_in_changes_between_members_as_percent_of_their_mean_size": 8.5}}}, {"quantity": "shift from the substrate's own line, of a top atom of the substrate's cation, metal or semiconductor, in eV", "methods_and_checks": ["Plane-wave PAW DFT in VASP 6.6.1, as the difference of total energies with and without a core hole, corrected on a surface for the hole's periodic images. Each functional takes the same structure, which r²SCAN+rVV10 in our DFT code relaxed, mostly from a learned potential's proposal. Each element's binding energies are tied to one measured line, so the functionals' agreement on their size shows little, and it's their changes between members that test them. The runs have a frozen core, and on our test molecules r²SCAN's 2p shifts of Al, Si, P and S were on average 6 to 7% larger than all-electron PySCF's, by up to 0.6 eV, and some metals' were off by as large a share or more. A small shift whose initial- and final-state parts nearly cancel can be off by a larger one. A member with unlike atoms of an element gives the sort that its note names. Unless the quantity names an element, that atom can be of another element from one member to the next, as the one that binds comes first. Outside metals each face has its own zero, its vacuum level, so a change of binding energy between faces includes that of their potentials, and spectra wouldn't show it as it stands. Members can differ in their site and coverage, and their own records have the known errors."], "members": [{"member": "bare rutile TiO₂(110)", "note": "2p3/2 of Ti bonded to 6 O", "r²SCAN": -0.54, "HSE06": -0.63, "PBEsol": -0.48}, {"member": "bare anatase TiO₂(101)", "note": "2p3/2 of Ti bonded to 5 O", "r²SCAN": -0.14, "HSE06": -0.21, "PBEsol": -0.12}, {"member": "bare anatase TiO₂(001)", "note": "2p3/2 of Ti bonded to 5 O; its own record has a doubt. Its energy was slow to settle, probably as electrons drifted into a level that the hole pulls down, so every functional's value may include some or all of that transfer.", "r²SCAN": -0.36, "HSE06": -0.47, "PBEsol": -0.32}, {"member": "bare tetragonal SrTiO₃(001), TiO₂-ended", "note": "2p3/2 of Ti bonded to 5 O; its sort is unchecked against measurements", "r²SCAN": -0.26, "HSE06": -0.31, "PBEsol": -0.25}, {"member": "bare tetragonal SrTiO₃(001), SrO-ended", "note": "3d5/2 of Sr bonded to 8 O; its sort is unchecked against measurements", "r²SCAN": 0.87, "HSE06": 0.89, "PBEsol": 0.84}], "agreement": {"margin": 0.1, "all methods": {"on_each_member's_sign": {"agree": 5, "disagree": 0}, "on_each_pair's_order": {"agree": 8, "disagree": 0, "too_close_to_tell": 2}}, "HSE06 against r²SCAN": {"on_each_member's_sign": {"agree": 5, "disagree": 0}, "on_each_pair's_order": {"agree": 8, "disagree": 0, "too_close_to_tell": 2}, "mean_difference": -0.06, "mean_absolute_difference_as_percent_of_the_mean_size": 15.7, "mean_absolute_difference_in_changes_between_members_as_percent_of_their_mean_size": 9.9}, "PBEsol against r²SCAN": {"on_each_member's_sign": {"agree": 5, "disagree": 0}, "on_each_pair's_order": {"agree": 9, "disagree": 0, "too_close_to_tell": 1}, "mean_difference": 0.02, "mean_absolute_difference_as_percent_of_the_mean_size": 7.4, "mean_absolute_difference_in_changes_between_members_as_percent_of_their_mean_size": 6.9}}}]}